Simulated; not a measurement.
{"formula": "NbS3", "space_group": "P-1", "property": "point defect", "of": {"defect": "S vacancy", "site": ["S", "2i", 0.3779, 0.3764, 0.1857]}, "method": {"name": "DD-RSH-CAM supercell at one k-point, with the atoms held where r²SCAN+rVV10 left them after a search in PBEsol, and corrected for its size", "program": "VASP 6.6.1, with our DFT code for the band gap and the permittivities, and pydefect 0.10.1 for the correction", "known_error": "Seven anion vacancies' levels were 0.2 eV from measured ones on average."}, "notes": ["VASP then ran DD-RSH-CAM on three of the defect's structures and on the perfect cell, with the atoms held. Those are the states that were stable in r²SCAN or might become so, and the hybrid hasn't tested any other charge. The valence-band top is the perfect cell's highest level, moved by r²SCAN's step from its k-point to the true top, and the gap of 1.1 eV is DD-RSH-CAM's by our DFT code. DD-RSH-CAM's share of exact exchange falls from 100% at short range to 11% at long range, which is the inverse of the crystal's electronic permittivity, and is half way between at 0.4 Å. Where a band edge is made of d levels whose shell isn't full, DD-RSH-CAM's gap can be far too wide: by 1 to 3 eV in the monoxides from MnO to NiO (Liu et al., 2020, J. Phys.: Condens. Matter 32, 015502). In our tests it is 0.7 eV too wide in TiO₂, whose shell is empty, and in LiCoO₂, whose cobalt has no moment, it is 6.5 eV where HSE06 gives 4.2."], "caution": "Some of these results are doubtful; see the notes after them.", "structure": {"cell": {"a": 4.995, "b": 6.755, "c": 9.184, "alpha": 90.07, "beta": 97.19, "gamma": 90.02}, "sites": [["Nb", "2i", 0.2137, 0.0973, 0.3447], ["Nb", "2i", 0.2166, 0.6492, 0.3537], ["S", "2i", 0.0244, 0.6229, 0.8127], ["S", "2i", 0.0352, 0.133, 0.837], ["S", "2i", 0.26, 0.3661, 0.544], ["S", "2i", 0.2651, 0.8856, 0.5633], ["S", "2i", 0.3661, 0.8678, 0.1564], ["S", "2i", 0.3779, 0.3764, 0.1857]], "relaxed_in": "r²SCAN+rVV10", "starting_structure": "a calculated one from the Materials Project"}, "values": {"host_band_gap_eV": 1.1, "stable_charges": [2, 1, 0], "transition_levels": [{"charges": "+2/+1", "above_valence_band_eV": 0.26, "below_conduction_band_eV": 0.84}, {"charges": "+1/0", "above_valence_band_eV": 0.28, "below_conduction_band_eV": 0.83}]}, "ground_state": {"method": "r²SCAN+rVV10", "program": "our DFT code", "energy_above_hull_meV_per_atom": 21, "magnetic_order": "none"}, "notes_on_the_results": {"notes": ["Charges from +2 to −2 were calculated, in a supercell of 64 atoms whose images lie 11.4 Å apart. There, at one mean-value k-point, away from Γ, VASP relaxed nine defect structures with PBEsol, and then, with r²SCAN+rVV10, the best at each charge that the defect held. A relaxation stops, often at its first step in the second functional, once it is predicted to gain under 4 meV more in the first or 8 meV in the second, and that gain is counted. One that runs out of steps may have up to 50 meV left. The size correction (after Kumagai and Oba) uses a static permittivity of 6.5 to 13.2 by axis. Of three sites it is on the one that is lowest at a charge of 0, by 0.13 and 2.24 eV in PBEsol. Its other charges were started only there, and on another site its levels may differ. Of the six sites that S has, only three were calculated.", "As the Fermi level rises through the gap, the defect's charge goes from +2 to +1, then 0. (+2/+1) lies 0.26 eV above the valence-band top and 0.84 eV below the conduction-band bottom. (+1/0) lies 0.28 eV above the valence-band top and 0.83 eV below the conduction-band bottom. No negative state was found to be stable in the gap.", "Counting from the valence-band top, the study from r²SCAN+rVV10's energies, in HSE06's gap of 1.1 eV, has (+2/+1) at 0.30 eV; (+1/0) at 0.38 eV. That puts (+2/+1) 0.79 eV and (+1/0) 0.71 eV below HSE06's conduction-band bottom.", "At a charge of 0, its nearest S (at first 2.01 Å away) moves about 0.65 Å inwards. At a charge of +1, with one unpaired electron and 86% of the atoms' spin on four Nb, its nearest S (at first 2.01 Å away) moves about 0.55 Å inwards. At a charge of +2, its nearest S (at first 2.01 Å away) moves about 0.5 Å inwards.", "That near the valence-band top, and at so high a charge, (+2/+1) may not lie in the gap at all, given the error of the correction for the cell's size.", "The charge +1 is stable by only 0.01 eV, which is within this method's error, so it may not be stable at all.", "The remaining notes are on the crystal's structure and ground state.", "The crystal lies 21 meV per atom above another structure of this formula, one from the Materials Project in space group P2_1/m.", "In r²SCAN+rVV10, a gap as narrow as this crystal's is often half the real one, or less."]}, "run_times": {"this_property": ["Our DFT code, r²SCAN DFPT permittivity and Born charges with their ground state (16 atoms, 128 k-points, further k-points of its own for the field's response): 6.7 min on 16 vCPUs (Intel Xeon).", "Our DFT code, RPA@r²SCAN dielectric matrix at one q-point with its ground state (16 atoms, 2 k-points, 1,282 empty bands, 150 eV screening cutoff): 70 s on 16 vCPUs (AMD EPYC).", "Our DFT code, DD-RSH-CAM single point (16 atoms, 64 k-points): 2.6 min on 32 vCPUs (AMD EPYC).", "Our DFT code, DD-RSH-CAM's screened stand-in single point with band energies (16 atoms, 64 k-points, bands at 6 k-points): 4.0 min on 32 vCPUs (AMD EPYC).", "Our DFT code, r²SCAN single point, 2 runs (16 atoms): 10 s (36 k-points) and 17 s (128 k-points) on 4 vCPUs.", "Our DFT code, r²SCAN single point with band energies, 2 runs (16 atoms, 84 k-points): 8 s (bands at 76 k-points) and 23 s (bands at 230 k-points) on 16 vCPUs.", "Our DFT code, r²SCAN single point with band energies, 3 runs (16 atoms): from 12 s (84 k-points, bands at 30 k-points) to 19 s (84 k-points, bands at 15 k-points) on 4 vCPUs, summing to 49 s.", "Our DFT code, HSE06 single point with band energies (16 atoms, 64 k-points, bands at 5 k-points): 87 s on 32 vCPUs (AMD EPYC).", "Our DFT code, r²SCAN DFPT Γ-point phonons, permittivity and Born charges with their ground state (16 atoms, 128 k-points, further k-points of its own for the field's response): 3.3 min on 16 vCPUs (AMD EPYC).", "pydefect, finite-size charge corrections, 10 runs: 2 to 3 s each on 4 vCPUs (AMD EPYC), summing to 23 s.", "Its runs, timed or not, include those on the perfect crystal, and the semilocal search for the defect's structures."]}}